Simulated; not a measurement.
{"formula": "MoNiRu2", "space_group": "P4/mmm", "property": "orbital make-up of the electronic states", "method": {"name": "r²SCAN, with Löwdin's projections of the states", "program": "our DFT code", "known_error": "In our tests on 61 crystals, our DFT code and VASP agreed within 0.05 eV on a centre and 1 point on a share nine times in ten, but another choice of orbitals often changes a share by 10 to 60% of itself, and typically moves a centre by 0.1 eV, or by 0.3 for an early metal's d and 0.7 for a metal's p."}, "notes": ["Our DFT code projects the states on free atoms' orbitals, made orthogonal by Löwdin's method, and our own script averages over energy, so counts and shares are approximate.", "A shell's centre is the mean energy of the middle 80% of its filled states, over all its element's atoms, and its marks are the means around their 10% and 90% points. Its count includes its share of the bonds, so a formally empty shell has one too.", "Energies are from the Fermi level, and states are counted down to −12 eV, or −17 for Mo 4d. A shell may have gaps between its marks, so its centre is a mean and needn't be a level. Weight in a distant band can pull a mark far out, and the centre too.", "Densities of states are of both spins, and are converged to about 5%, except beside narrow peaks and in dips. Those at the Fermi level are averaged over about 0.1 eV, so beside a steep edge they take in its tail.", "The rest of the states lies in shells that aren't named, such as most elements' outer s, or in no orbital, as between the atoms. Most metals' empty p shells aren't projected on, so their neighbours' counts and shares take in part of that weight."], "values": {"filled_shells": {"Mo 4d": {"electrons_per_atom": 5.1, "centre_eV": -3.53, "lower_mark_eV": -5.6, "upper_mark_eV": -1.1}, "Ni 3d": {"electrons_per_atom": 8.7, "centre_eV": -2.4, "lower_mark_eV": -4.4, "upper_mark_eV": -1.1}, "Ru 4d": {"electrons_per_atom": 7.2, "centre_eV": -3.21, "lower_mark_eV": -5.4, "upper_mark_eV": -0.8}}, "states_at_the_fermi_level_per_eV_per_atom": 0.56, "mean_states_per_eV_per_atom_in_ranges_from_the_fermi_level": {"−1.5 to 0 eV": 0.95, "−0.3 to 0 eV": 0.53, "0 to 0.3 eV": 0.77, "0 to 1.5 eV": 1.11}, "shares_at_the_fermi_level_percent": {"Ru 4d": 56, "Mo 4d": 20, "Ni 3d": 17, "the rest": 8}, "states_at_the_fermi_level_per_eV_per_atom_of_its_element": {"Mo 4d": 0.45, "Ni 3d": 0.38, "Ru 4d": 0.62}}, "structure": {"cell": {"a": 3.807, "c": 3.65}, "sites": [["Mo", "1a", 0, 0, 0], ["Ni", "1c", 0.5, 0.5, 0], ["Ru", "2e", 0, 0.5, 0.5]], "relaxed_in": "r²SCAN", "starting_structure": "a calculated one from the Alexandria database"}, "ground_state": {"method": "r²SCAN", "program": "our DFT code", "energy_above_hull_meV_per_atom": 49, "magnetic_order": "none"}, "notes_on_the_results": {"notes": ["Within 1.5 eV of the Fermi level the density of states, per eV and atom and averaged over about 0.1 eV, is highest (1.71) at the lower end of that range. Within 1.5 eV of the Fermi level it is lowest (0.52) at −0.10 eV."]}, "run_times": {"this_property": ["Our DFT code, r²SCAN single point with density of states (4 atoms, 810 k-points, 5,202-point k-mesh for the density of states): 17 s on 4 vCPUs (Intel Xeon)."]}}